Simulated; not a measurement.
{"formula": "SrCa2IrO5", "space_group": "Immm", "property": "band gap and magnetic moments under pressure", "method": {"name": "r²SCAN, from cells of slightly less and more volume with the shape and atoms relaxed, at 0 K", "program": "dft", "known_error": "In our tests of r²SCAN on nine mostly stiff crystals without moments, the gap's dE/d ln V was on average 1.0 eV from the measured one and its dE/dP 7 meV per GPa, though a soft crystal's error per GPa can be many times that, and those tests say nothing of a magnet's slopes."}, "notes": ["Spin–orbit coupling is left out. With Ir it can narrow the gap or close it, and change its slope.", "The remaining notes are on the crystal's structure and ground state.", "r²SCAN can choose the wrong magnetic order, or give one to a crystal that really has none."], "caution": "Some of these results are doubtful; see the notes after them.", "values": {"gap_slope_with_pressure_meV_per_GPa": -6.8, "gap_slope_with_log_volume_eV": 0.94, "least_direct_gap_slope_with_log_volume_eV": 0.76, "log_moment_slope_with_log_volume": 1.72, "hydrostatic_bulk_modulus_GPa": 138}, "structure": {"cell": {"a": 3.746, "b": 5.716, "c": 11.318}, "sites": [["Sr", "2a", 0, 0, 0], ["Ca", "4j", 0.5, 0, 0.2855], ["Ir", "2c", 0.5, 0.5, 0], ["O", "2d", 0.5, 0, 0.5], ["O", "8l", 0, 0.2425, 0.3669]], "relaxed_in": "r²SCAN", "starting_structure": "a calculated one from the Alexandria database"}, "ground_state": {"method": "r²SCAN", "program": "dft", "energy_above_hull_meV_per_atom": 52, "band_gap_eV": 0.21, "magnetic_order": "antiferromagnetic"}, "notes_on_the_results": {"notes": ["With 1% less and more volume (steps of 0.01 in ln V), and the shape and atoms relaxed, in the same magnetic order, the pressure changes by +1.41 and −1.34 GPa, which is a bulk modulus of 138 GPa. Each 1% of volume changes a by 0.27%, b by 0.42% and c by 0.31%.", "The r²SCAN gap changes by −10 meV when squeezed and by +9 meV when stretched, so dE/d ln V is 0.94 eV and dE/dP is −6.8 meV per GPa.", "The least direct gap changes by −8 meV when squeezed and by +7 meV when stretched, so its dE/d ln V is 0.76 eV and its dE/dP is −5.5 meV per GPa.", "The integral of the spin density's size, which is 0.07 μB per atom, changes by −1.72% when squeezed and by +1.72% when stretched, so d ln m/d ln V is 1.72.", "A slope of under 1 eV in the volume is within the method's error, so even its sign is unsure.", "The remaining notes are on the crystal's structure and ground state.", "In r²SCAN, a gap as narrow as this crystal's is often half the real one, or less."]}, "run_times": {"this_property": ["r²SCAN relaxation in a fixed cell, 7 runs (36 atoms, 108 k-points, spin-polarised): from 76 s (1 step) to 2.5 min (5 steps) on 16 vCPUs (Intel Xeon), summing to 13 min.", "r²SCAN single point with band energies, 3 runs (36 atoms, 108 k-points, bands at 99 k-points, spin-polarised): 98 s to 2.2 min each on 16 vCPUs (Intel Xeon), summing to 5.6 min.", "Together these used 4.9 vCPU-hours."]}}